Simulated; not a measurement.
{"formula": "Y3Al5", "space_group": "Cmcm", "property": "relaxed structure and formation energy", "method": {"name": "r²SCAN", "program": "dft", "known_error": "On alloys and other crystals with few anions or none in our tests, it missed measured formation enthalpies by 0.05 eV per atom and volumes by 1.5% on average. Its competing phases and elements may have used any of our builds. Put on one zero, their energies agreed within 0.13 meV per atom in nine of ten, but about one magnetic run in fifty ended in another state."}, "notes": ["A learned potential took the relaxation's first steps, and DFT finished it. No distortion of lower symmetry was looked for, except any that an order of spins or orbitals brings, so the crystal may be unstable against one.", "The hull is built from a list of measured and predicted phases of these elements, in the same method. Most of those were relaxed by a learned potential and then loosely by DFT, which in a few left the potential's cell as it was.", "In our tests the cohesive energies of 22 transition metals missed by 0.4 eV per atom on average, and a compound carries its elements' errors in proportion.", "The states at the Fermi level are averaged over about 0.1 eV.", "A label such as Y1 counts that element's sites, in the structure's order.", "The formation energy is relative to hcp Y (ferromagnetic in r²SCAN, unlike the real metal; the moments lower that metal by about 40 meV per Y atom) and fcc Al.", "Our list of phases has no other structure of this formula, so none was compared."], "values": {"formation_energy_eV_per_atom": -0.499, "energy_above_hull_meV_per_atom": 56, "cohesive_energy_eV_per_atom": 4.29, "band_gap_eV": 0.0, "states_at_fermi_level_per_eV_per_atom": 0.53, "unenhanced_sommerfeld_coefficient_mJ_per_K2_per_mol_of_atoms": 1.26, "density_g_per_cm3": 3.78, "volume_Å3_per_atom": 22.08, "magnetic_order": "none", "dimensions_of_bonding": 3, "is_polar": false, "nearest_neighbours_Å": {"Al–Al": 2.7, "Y–Al": 2.98}, "neighbours": {"Y1": "9 Al at 2.98 to 3.28 Å", "Y2": "10 Al at 3.04 to 3.32 Å", "Al1": "4 Al (2 at 2.77 and 2 at 2.85 Å) and 5 Y (1 at 2.98 and 4 at 3.12 Å)", "Al2": "4 Al (2 at 2.70, 1 at 2.85 and 1 at 3.04 Å) and 6 Y at 3.05 to 3.20 Å", "Al3": "3 Al (2 at 2.70 and 1 at 2.77 Å) and 6 Y at 3.02 to 3.32 Å"}, "shortest_distances_of_other_pairs_Å": {"Y–Y": 3.82}, "lowest_mixture_of_other_formulas": [{"formula": "YAl2", "space_group": "Fd-3m", "share_of_atoms": 0.75, "formation_energy_eV_per_atom": -0.581, "structure_is_from": "the Materials Project"}, {"formula": "YAl", "space_group": "Pbcm", "share_of_atoms": 0.25, "formation_energy_eV_per_atom": -0.479, "structure_is_by_analogy": true}], "energy_above_that_mixture_meV_per_atom": 56}, "structure": {"cell": {"a": 9.456, "b": 7.611, "c": 9.818}, "sites": [["Y", "4c", 0, 0.1411, 0.25], ["Y", "8e", 0.2981, 0, 0], ["Al", "4c", 0, 0.533, 0.25], ["Al", "8f", 0, 0.1848, 0.5589], ["Al", "8g", 0.205, 0.7938, 0.25]], "relaxed_in": "r²SCAN", "before_relaxation": {"source": "a guess, made by putting other elements into another crystal's structure, and relaxing or resizing it with learned potentials", "space_group": "Cmcm", "cell": {"a": 9.549, "b": 7.622, "c": 9.79}, "sites": [["Y", "4c", 0, 0.1468, 0.25], ["Y", "8e", 0.2983, 0, 0], ["Al", "4c", 0, 0.5388, 0.25], ["Al", "8f", 0, 0.1825, 0.5598], ["Al", "8g", 0.2014, 0.7931, 0.25]]}}, "notes_on_the_results": {"notes": ["The relaxed crystal is itself among the listed phases, one built by analogy with a form of Y₃In₅.", "No lower state came from starting with parallel spins."]}, "run_times": {"relaxation_and_ground_state": ["The learned potential PET-MAD, first guess at the structure, which DFT may not use (16 atoms): 12 s on 4 vCPUs (AMD EPYC).", "r²SCAN single point, 2 runs (16 atoms): 10 s (96 k-points, light settings) and 24 s (32 k-points, spin-polarised) on 4 vCPUs (AMD EPYC).", "r²SCAN single point, 3 runs (16 atoms): from 8 s (96 k-points, spin-polarised, light settings) to 9 s (256 k-points) on 16 vCPUs (AMD EPYC), summing to 25 s.", "r²SCAN relaxation (16 atoms, 108 k-points, 5 steps): 11 s on 16 vCPUs (AMD EPYC).", "r²SCAN single point with band energies (16 atoms, 144 k-points, bands at 147 k-points): 15 s on 16 vCPUs (AMD EPYC).", "Together these used 17 vCPU-minutes."]}}